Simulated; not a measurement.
{"formula": "Sr2Cu5Au12", "space_group": "R-3m", "property": "optical response and colour of a metal", "method": {"name": "r²SCAN", "program": "dft", "known_error": "In our tests on 21 metals, its reflectance near 633 nm missed the measured one by 4 percentage points in the median, but by 19 to 28 in copper, TiN and AuAl₂, and in an earlier test by 38 in VN."}, "notes": ["The spectrum is that of independent particles, without local fields or spin–orbit coupling. The free electrons' damping isn't calculated, but taken as 0.1 eV. The transitions between bands are smeared by 0.1 eV, and their lifetimes, which would smooth peaks and dips, are left out.", "A reflectance is a flat surface's at normal incidence, and the colour is that of its mirror reflection in daylight. They and ε are means over polarisations. The film is free-standing and has that mean ε, and the sunlight is AM1.5G. The sphere is far smaller than the wavelength, and a value for a range is a mean over photon energy.", "r²SCAN puts the filled d bands of Cu and Au too high, so any transitions from them begin too low, in a true metal by some tenths of an eV.", "The lowest plasmon is taken as the first energy at which ε₁ rises through zero with an ε₂ under 2, or under 5 if that zero is sharp."], "values": {"unscreened_plasma_energy_of_free_electrons_eV": 5.26, "least_unscreened_plasma_energy_over_polarisations_eV": 4.46, "polarisation_of_plasmon_and_onset": "along c", "lowest_plasmon_eV": null, "interband_onset_eV": null, "reflectance_percent": {"450 nm": 48, "550 nm": 59, "633 nm": 71, "650 nm": 74}, "permittivity_at_633_nm": {"ε1": -10, "ε2": 8.8}, "interband_ε2": {"0.5 eV": 96, "0.75 eV": 40, "1 eV": 25, "1.25 eV": 21, "1.5 eV": 19, "2 eV": 8.4, "3 eV": 8.7, "5 eV": 4.4}, "plasmonic_quality_−ε1/ε2_at_633_nm": 1.2, "colour_CIELAB": {"L*": 82, "a*": 4, "b*": 12, "C*": 13}, "sunlight_absorbed_by_an_opaque_piece_percent": 29, "daylight_through_a_10_nm_film_percent": 41, "width_of_hyperbolic_range_eV": 0.0, "absorption_of_a_small_sphere_in_water_um2_per_um3": {"400 to 700 nm": 27, "700 to 1350 nm": 3.4}, "mean_interband_ε2_from_800_to_2500_nm": 34}, "structure": {"cell": {"a": 9.339, "c": 13.755}, "sites": [["Sr", "6c", 0, 0, 0.3458], ["Cu", "6c", 0, 0, 0.0922], ["Cu", "9d", 0.5, 0, 0.5], ["Au", "18f", 0.3, 0, 0], ["Au", "18h", 0.1544, 0.8456, 0.1801]], "relaxed_in": "r²SCAN", "starting_structure": "a calculated one from the Alexandria database"}, "ground_state": {"method": "r²SCAN", "program": "dft", "energy_above_hull_meV_per_atom": 36, "magnetic_order": "none"}, "notes_on_the_results": {"notes": ["The free electrons' plasma energy is 5.26 eV (4.5 across c and 6.6 along c). The plasmon is given for light polarised along c, where the crystal conducts best. That polarisation's ε₁ first rises through zero at 6.66 eV, but with an ε₂ of 2.8 that is too damped to count as a plasmon. With such a loss a zero counts only if its width is under a fifth of its energy, and this one's width is more than that energy. That polarisation has no plasmon up to 23 eV.", "For light polarised along c, the ε₂ of the transitions between bands is already over 1 at 0.3 eV, the lowest energy that is looked at, so no onset is given.", "At 633 nm, by axis, ε is −10 + 11i across c and −11 + 5.2i along c. Depending on the polarisation, it reflects 68% across c and 79% along c, a contrast of 12 points by the unrounded values.", "The absorption of a small sphere of it in water has no strong, clear peak between 0.5 and 5 eV, but rises to 86 μm² per μm³ by 5 eV. The sphere's plasmon needs ε₁ near −3.5 and a small ε₂.", "From 6.46 eV to 6.66 eV, ε₁ is negative for one polarisation and positive for another. But to count as hyperbolic it has to be larger in size than ε₂ in both, and no such range is 0.05 eV wide. Within that stretch it comes nearest at 6.59 eV, where ε is 0.07 + 3.2i across c and −0.06 + 2.9i along c."]}, "run_times": {"this_property": ["r²SCAN single point with independent-particle optics (19 atoms, 6×6×6 k-mesh, 285 bands, k·p interpolation between the k-points): 95 s on 16 vCPUs (Intel Xeon)."]}}